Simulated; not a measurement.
{"material": "TiP on α-Ga₂O₃(0001)", "family": "contacts to zinc oxide and gallium oxide", "design": {"semiconductor": "alpha-Ga2O3", "face": "(0001)", "contact": "TiP"}, "name": "TiP on α-Ga₂O₃(0001)", "semiconductor": "alpha-Ga2O3", "semiconductor_face": "(0001)", "contact": "TiP", "contact_structure": "relaxed from COD 9008969", "contact_space_group": "P6_3/mmc", "spin": "none, so any magnetic order is left out", "terminating_element": null, "segregated_element": null, "method": "Periodic cells of alternating semiconductor and contact, each with two interfaces and its own orientation of the contact, which takes the strain. The learned potential PET-MAD chose each cell's endings and arrangement. Our DFT code then relaxed all but the semiconductor's middle in r²SCAN (PAW, 480 eV). A barrier joins r²SCAN's Fermi level to the bulk's HSE06 band edges through the electrostatic potential in that middle, with spin–orbit coupling in the valence edge. It and the interface energy are means of the cell's two interfaces. The interface energy is against the bulk semiconductor and the strained contact, whose strain energy is the learned potential's, at the chemical potentials given, which are in the middle of any range that is left free, and against the pure element for any added atoms. That with no reservoir has each cell at the potentials that favour it least, of those that the two crystals allow. A relaxation has settled once its forces are under 0.12 eV/Å and the next step promises under 0.03 eV, or once they are under 0.35 eV/Å and two steps have gained under 0.03 eV.", "check_against_measurements": {"summary": "This method failed its comparison with measurements on such contacts. Against published electron barriers of 28 contacts on ZnO and β-Ga₂O₃, it was 0.57 eV off (root mean square), and 0.28 eV too low on average. The difference between two contacts was 0.75 eV off, which is worse than the 0.25 eV of predicting none, as it makes barriers vary with the metal far more than measured ones do. Compounds and interface energies are unchecked. That comparison came before the search was made to favour stoichiometric faces, and a rerun of most of its cases was still worse than predicting none. The calculated gaps of ZnO and β-Ga₂O₃ are only 2.50 and 4.19 eV, against a measured 3.35 (as quoted in Allen's thesis, University of Canterbury, 2008) and 4.88 (as quoted by Mock et al., Physical Review B 96, 245205, 2017), so hole barriers are probably too low. So these values are this method's, and aren't known to be a real contact's.", "properties": {}}, "notes": ["every interface is clean and at 0 K; the search lets the outer 3 to 4 Å of each crystal mix, which for a reactive metal can take up most or all of the contact, as that may be only 11 Å thick", "the search is short and can miss the lowest arrangement, and the barriers have no image lowering or band bending", "the k-mesh is shifted to leave out the zone's centre, so states at a band's very edge aren't sampled; a negative barrier means that the Fermi level lies in the band, and its size is rough", "VASP supplied the band edges' small steps from the k-mesh to the true extrema, and the spin–orbit shift", "in choosing the cells, any more or less O than a stoichiometric face has was priced at whichever end of the semiconductor's range of chemical potentials favours it least"], "caution": "Some of these results are doubtful; see the notes after them.", "electron_barrier_eV": 0.31, "hole_barrier_eV": 4.31, "hse06_band_gap_eV": 4.62, "interface_energy_J_per_m2": -1.15, "interface_energy_with_no_reservoir_J_per_m2": 1.59, "values_are": "means over the cells", "cells_without_a_result": 0, "barrier_standard_error_eV": 0.86, "barrier_standard_error_is": "from the difference between a cell's two interfaces", "chemical_potentials_against_the_elements_eV": {"Ga": -2.59, "O": -1.72, "Ti": -1.32, "P": -1.32}, "cells": [{"contact_face": "(0001)", "contact_strains_percent": [-6.7, -6.7], "area_angstrom2": 64.5, "formula": "Ga54O90P42Ti47", "electron_barrier_eV": 0.31, "hole_barrier_eV": 4.31, "interface_energy_J_per_m2": -1.15, "rough_electron_barriers_at_the_semiconductors_upper_and_lower_faces_from_the_field_in_its_middle_eV": [1.17, -0.55], "k_mesh": [4, 4, 1], "largest_force_eV_per_angstrom": 0.101, "relaxation_settled": true, "thickest_mixed_layer_angstrom": 0.0, "contact_atoms": 89, "contact_atoms_over_3.6_angstrom_from_the_semiconductors": 63, "structure_from_the_learned_potential": {"lattice_angstrom": [[0.0, 8.633, 0.0], [-7.476, -4.317, 0.0], [-2.484, 1.437, 41.958]], "species": ["P", "P", "P", "P", "P", "P", "P", "Ti", "Ti", "Ti", "Ti", "Ti", "Ti", "Ti", "O", "O", "O", "O", "O", "O", "O", "O", "O", "Ga", "Ga", "Ga", "Ga", "Ga", "Ga", "O", "O", "O", "O", "O", "O", "O", "O", "O", "Ga", "Ga", "Ga", "Ga", "Ga", "Ga", "O", "O", "O", "O", "O", "O", "O", "O", "O", "Ga", "Ga", "Ga", "Ga", "Ga", "Ga", "O", "O", "O", "O", "O", "O", "O", "O", "O", "Ga", "Ga", "Ga", "Ga", "Ga", "Ga", "O", "O", "O", "O", "O", "O", "O", "O", "O", "Ga", "Ga", "Ga", "Ga", "Ga", "Ga", "O", "O", "O", "O", "O", "O", "O", "O", "O", "Ga", "Ga", "Ga", "Ga", "Ga", "Ga", "O", "O", "O", "O", "O", "O", "O", "O", "O", "Ga", "Ga", "Ga", "Ga", "Ga", "Ga", "O", "O", "O", "O", "O", "O", "O", "O", "O", "Ga", "Ga", "Ga", "Ga", "Ga", "Ga", "O", "O", "O", "O", "O", "O", "O", "O", "O", "Ga", "Ga", "Ga", "Ga", "Ga", "Ga", "O", "O", "O", "O", "O", "O", "O", "O", "O", "Ti", "Ti", "Ti", "Ti", "Ti", "P", "P", "P", "P", "P", "P", "P", "Ti", "Ti", "Ti", "Ti", "Ti", "Ti", "Ti", "P", "P", "P", "P", "P", "P", "P", "Ti", "Ti", "Ti", "Ti", "Ti", "Ti", "Ti", "P", "P", "P", "P", "P", "P", "P", "Ti", "Ti", "Ti", "Ti", "Ti", "Ti", "Ti", "P", "P", "P", "P", "P", "P", "P", "Ti", "Ti", "Ti", "Ti", "Ti", "Ti", "Ti", "P", "P", "P", "P", "P", "P", "P", "Ti", "Ti", "Ti", "Ti", "Ti", "Ti", "Ti"], "cartesian_positions_angstrom": [[0.001, 2.874, -12.206], [-4.302, -2.162, -12.205], [-2.21, 0.489, -12.203], [-0.959, 5.985, -12.202], [-3.294, 3.54, -12.088], [-5.256, 1.082, -12.087], [-6.402, 4.006, -12.086], [-2.707, 5.476, -10.634], [-3.874, -0.394, -10.636], [-0.897, 7.863, -10.635], [-6.247, -2.744, -10.548], [-1.74, 2.46, -10.548], [-6.966, 0.269, -10.549], [-4.983, 2.875, -10.247], [-1.204, 4.281, -9.564], [-5.657, -1.096, -9.569], [-0.615, 1.135, -9.563], [-6.003, 1.425, -9.033], [-3.216, 2.723, -9.032], [-5.734, 4.49, -9.029], [-3.343, 0.161, -8.924], [-3.448, 5.661, -8.921], [-0.682, 7.132, -8.921], [-2.461, 4.245, -8.052], [-5.063, 0.012, -8.054], [-7.43, -4.252, -8.052], [-4.877, 5.646, -7.617], [-2.64, 1.403, -7.618], [-7.433, 1.587, -7.617], [-1.689, 2.909, -6.871], [-6.657, -2.918, -6.87], [-6.603, 0.01, -6.871], [-4.273, -1.345, -6.801], [-1.681, 5.607, -6.798], [-1.522, 0.057, -6.799], [-6.696, 3.072, -6.693], [-4.294, 1.299, -6.694], [-3.96, 4.264, -6.693], [0.001, 2.877, -5.948], [-2.493, -1.438, -5.967], [-4.984, 2.878, -5.855], [-4.972, -0.006, -5.254], [-7.488, -4.326, -5.252], [-2.493, 4.331, -5.252], [-3.225, -0.131, -4.535], [-0.756, 1.574, -4.538], [-3.458, 2.869, -4.504], [-5.737, 4.202, -4.504], [-3.259, 5.905, -4.534], [-5.969, -1.441, -4.538], [-0.75, 4.183, -4.538], [-5.755, 1.562, -4.504], [-0.991, 7.175, -4.533], [-2.492, 1.439, -3.657], [-4.984, -2.878, -3.657], [0.0, 5.755, -3.657], [0.0, 2.878, -3.064], [-2.492, -1.439, -3.064], [-4.984, 2.878, -3.064], [-6.72, 0.128, -2.24], [-1.736, 2.75, -2.24], [-6.498, -2.878, -2.24], [-1.736, 0.128, -2.24], [-4.228, -1.567, -2.24], [-1.513, 5.755, -2.24], [-4.228, 4.445, -2.24], [-6.72, 2.75, -2.24], [-4.005, 1.439, -2.24], [-4.984, 0.0, -1.417], [-7.476, -4.316, -1.417], [-2.492, 4.316, -1.417], [-2.492, 1.439, -0.823], [-4.984, 5.755, -0.823], [-7.476, 1.439, -0.823], [-0.757, 1.311, 0.0], [-5.741, -1.311, 0.0], [-0.979, 4.316, 0.0], [-3.249, 5.627, 0.0], [-0.757, 7.322, 0.0], [-3.471, 0.0, 0.0], [-5.741, 1.311, 0.0], [-3.249, 3.006, 0.0], [-5.963, 4.316, 0.0], [0.0, 2.878, 0.823], [-2.492, -1.439, 0.823], [-4.984, 2.878, 0.823], [-4.984, 0.0, 1.417], [-7.476, -4.316, 1.417], [-2.492, 4.316, 1.417], [-4.228, 1.567, 2.24], [-6.72, -0.128, 2.24], [-4.005, -1.439, 2.24], [-6.72, -2.75, 2.24], [-1.736, -0.128, 2.24], [-6.498, 2.878, 2.24], [-1.736, 5.884, 2.24], [-4.228, 4.188, 2.24], [-1.513, 2.878, 2.24], [-2.492, 1.439, 3.064], [-4.984, -2.878, 3.064], [0.0, 5.755, 3.064], [0.0, 2.878, 3.657], [-2.492, -1.439, 3.657], [-4.984, 2.878, 3.657], [-5.746, -1.572, 4.502], [-3.242, 0.127, 4.502], [-5.963, 1.446, 4.501], [-0.762, 7.066, 4.511], [-5.738, 4.44, 4.511], [-0.974, 1.444, 4.51], [-3.25, 2.751, 4.508], [-0.756, 4.443, 4.508], [-3.468, 5.756, 4.508], [-4.984, -0.0, 5.272], [-7.476, -4.317, 5.308], [-2.492, 4.316, 5.307], [-2.484, 1.444, 5.892], [-4.983, -2.886, 5.892], [-0.007, 5.76, 5.892], [-4.228, -1.321, 6.735], [-6.504, 0.007, 6.734], [-4.216, 1.316, 6.736], [-6.732, 3.007, 6.763], [-1.505, 0.011, 6.763], [-6.712, -3.017, 6.764], [-1.737, 3.008, 6.771], [-1.734, 5.624, 6.773], [-4.001, 4.318, 6.771], [-2.493, -1.433, 7.519], [-7.469, -1.44, 7.519], [-4.988, 2.874, 7.519], [-4.983, 0.001, 8.089], [-2.49, 4.316, 8.167], [0.001, 8.633, 8.166], [-3.253, -0.143, 8.948], [-5.969, -1.426, 8.947], [-5.725, 1.57, 8.948], [-5.716, 4.202, 9.015], [-0.778, 1.579, 9.015], [-0.975, 7.169, 9.016], [-0.777, 4.214, 9.062], [-3.258, 5.85, 9.064], [-3.432, 2.884, 9.065], [-5.002, -2.827, 9.813], [-2.523, 1.395, 9.815], [-7.422, 1.432, 9.817], [-0.013, 2.845, 10.34], [-5.0, 2.908, 10.342], [-2.453, 7.195, 10.343], [-6.671, 0.045, 11.175], [-4.1, 1.438, 11.176], [-4.176, -1.489, 11.177], [-6.431, -2.857, 11.188], [-1.784, 0.173, 11.191], [-6.729, 2.685, 11.191], [-1.648, 5.849, 11.478], [-1.577, 2.825, 11.479], [-4.234, 4.272, 11.482], [-4.983, -0.002, 11.796], [-2.49, 4.316, 12.508], [-5.666, 4.958, 12.735], [-0.343, 6.75, 12.737], [-1.447, 1.246, 12.736], [-3.868, 5.682, 14.121], [-0.615, 4.83, 14.121], [-2.972, 2.44, 14.123], [-5.954, 3.033, 14.145], [-7.114, -2.357, 14.147], [-1.863, -0.67, 14.147], [-4.98, -0.002, 14.215], [-7.469, -4.316, 15.632], [-4.255, 3.738, 15.651], [-2.1, 6.137, 15.652], [-1.099, 3.072, 15.655], [-3.175, 0.617, 15.695], [-6.414, 1.252, 15.696], [-5.342, -1.871, 15.698], [-0.351, 6.799, 17.292], [-1.402, 1.225, 17.293], [-3.545, -1.246, 17.293], [-5.703, 4.921, 17.293], [-2.486, 4.315, 17.296], [-4.614, 1.862, 17.293], [-6.771, -0.619, 17.294], [-2.127, 6.164, 18.944], [-3.194, 0.616, 18.939], [-5.336, -1.855, 18.939], [-7.47, -4.318, 18.954], [-4.266, 3.702, 18.944], [-6.404, 1.236, 18.939], [-1.065, 3.081, 18.944], [-1.776, -0.618, 20.423], [-2.842, 2.464, 20.421], [-4.978, -0.002, 20.412], [-7.113, -2.466, 20.422], [-3.91, 5.55, 20.42], [-6.045, 3.08, 20.423], [-0.704, 4.932, 20.42], [-0.35, 6.783, 21.902], [-1.416, 1.233, 21.902], [-3.555, -1.232, 21.9], [-5.69, 4.931, 21.902], [-2.485, 4.316, 21.9], [-4.622, 1.847, 21.9], [-6.755, -0.617, 21.9], [-2.132, 6.168, 23.55], [-3.198, 0.618, 23.55], [-5.332, -1.852, 23.55], [-7.47, -4.318, 23.557], [-4.267, 3.696, 23.55], [-6.404, 1.231, 23.55], [-1.058, 3.082, 23.55], [-0.352, 6.774, 25.204], [-1.422, 1.239, 25.204], [-3.554, -1.227, 25.2], [-5.681, 4.933, 25.204], [-2.485, 4.315, 25.194], [-4.627, 1.844, 25.2], [-6.75, -0.621, 25.2], [-1.772, -0.614, 26.677], [-2.862, 2.477, 26.68], [-4.976, -0.002, 26.698], [-7.107, -2.472, 26.677], [-3.887, 5.56, 26.679], [-6.049, 3.078, 26.677], [-0.704, 4.906, 26.68], [-2.079, 6.164, 28.159], [-3.188, 0.636, 28.159], [-5.315, -1.87, 28.159], [-7.467, -4.32, 28.15], [-4.29, 3.739, 28.159], [-6.422, 1.224, 28.16], [-1.081, 3.037, 28.158]]}, "structure_relaxed_in_r2scan": {"lattice_angstrom": [[0.0, 8.633, 0.0], [-7.476, -4.317, 0.0], [-2.48, 1.44, 41.765]], "species": ["P", "P", "P", "P", "P", "P", "P", "Ti", "Ti", "Ti", "Ti", "Ti", "Ti", "Ti", "O", "O", "O", "O", "O", "O", "O", "O", "O", "Ga", "Ga", "Ga", "Ga", "Ga", "Ga", "O", "O", "O", "O", "O", "O", "O", "O", "O", "Ga", "Ga", "Ga", "Ga", "Ga", "Ga", "O", "O", "O", "O", "O", "O", "O", "O", "O", "Ga", "Ga", "Ga", "Ga", "Ga", "Ga", "O", "O", "O", "O", "O", "O", "O", "O", "O", "Ga", "Ga", "Ga", "Ga", "Ga", "Ga", "O", "O", "O", "O", "O", "O", "O", "O", "O", "Ga", "Ga", "Ga", "Ga", "Ga", "Ga", "O", "O", "O", "O", "O", "O", "O", "O", "O", "Ga", "Ga", "Ga", "Ga", "Ga", "Ga", "O", "O", "O", "O", "O", "O", "O", "O", "O", "Ga", "Ga", "Ga", "Ga", "Ga", "Ga", "O", "O", "O", "O", "O", "O", "O", "O", "O", "Ga", "Ga", "Ga", "Ga", "Ga", "Ga", "O", "O", "O", "O", "O", "O", "O", "O", "O", "Ga", "Ga", "Ga", "Ga", "Ga", "Ga", "O", "O", "O", "O", "O", "O", "O", "O", "O", "Ti", "Ti", "Ti", "Ti", "Ti", "P", "P", "P", "P", "P", "P", "P", "Ti", "Ti", "Ti", "Ti", "Ti", "Ti", "Ti", "P", "P", "P", "P", "P", "P", "P", "Ti", "Ti", "Ti", "Ti", "Ti", "Ti", "Ti", "P", "P", "P", "P", "P", "P", "P", "Ti", "Ti", "Ti", "Ti", "Ti", "Ti", "Ti", "P", "P", "P", "P", "P", "P", "P", "Ti", "Ti", "Ti", "Ti", "Ti", "Ti", "Ti", "P", "P", "P", "P", "P", "P", "P", "Ti", "Ti", "Ti", "Ti", "Ti", "Ti", "Ti"], "cartesian_positions_angstrom": [[-0.006, 2.873, -12.127], [-4.288, -2.165, -12.143], [-2.227, 0.479, -12.146], [-0.973, 6.004, -12.146], [-3.298, 3.521, -12.071], [-5.275, 1.083, -12.076], [-6.397, 4.02, -12.069], [-2.738, 5.418, -10.608], [-3.909, -0.349, -10.6], [-0.838, 7.879, -10.603], [-6.142, -2.759, -10.529], [-1.822, 2.367, -10.526], [-7.008, 0.382, -10.524], [-4.995, 2.874, -10.302], [-1.222, 4.28, -9.561], [-5.668, -1.068, -9.562], [-0.597, 1.127, -9.552], [-6.011, 1.412, -8.972], [-3.194, 2.717, -8.972], [-5.743, 4.505, -8.97], [-3.335, 0.127, -8.847], [-3.432, 5.677, -8.851], [-0.708, 7.142, -8.849], [-2.455, 4.245, -8.049], [-5.066, 0.004, -8.047], [-7.434, -4.247, -8.046], [-4.875, 5.631, -7.602], [-2.653, 1.404, -7.601], [-7.426, 1.597, -7.603], [-1.703, 2.924, -6.8], [-6.664, -2.937, -6.798], [-6.587, 0.015, -6.802], [-4.286, -1.353, -6.734], [-1.671, 5.598, -6.734], [-1.521, 0.072, -6.729], [-6.699, 3.065, -6.642], [-4.29, 1.298, -6.642], [-3.964, 4.269, -6.643], [0.0, 2.878, -5.934], [-2.492, -1.439, -5.979], [-4.984, 2.877, -5.843], [-4.973, -0.012, -5.259], [-7.492, -4.32, -5.259], [-2.488, 4.331, -5.261], [-3.235, -0.134, -4.496], [-0.75, 1.572, -4.493], [-3.459, 2.877, -4.465], [-5.747, 4.199, -4.464], [-3.251, 5.898, -4.497], [-5.97, -1.435, -4.494], [-0.756, 4.181, -4.494], [-5.747, 1.556, -4.465], [-0.99, 7.184, -4.496], [-2.492, 1.439, -3.657], [-4.984, -2.878, -3.657], [0.0, 5.755, -3.657], [0.0, 2.878, -3.064], [-2.492, -1.439, -3.064], [-4.984, 2.878, -3.064], [-6.72, 0.128, -2.24], [-1.736, 2.75, -2.24], [-6.498, -2.878, -2.24], [-1.736, 0.128, -2.24], [-4.228, -1.567, -2.24], [-1.513, 5.755, -2.24], [-4.228, 4.445, -2.24], [-6.72, 2.75, -2.24], [-4.005, 1.439, -2.24], [-4.984, 0.0, -1.417], [-7.476, -4.316, -1.417], [-2.492, 4.316, -1.417], [-2.492, 1.439, -0.823], [-4.984, 5.755, -0.823], [-7.476, 1.439, -0.823], [-0.757, 1.311, 0.0], [-5.741, -1.311, 0.0], [-0.979, 4.316, 0.0], [-3.249, 5.627, 0.0], [-0.757, 7.322, 0.0], [-3.471, 0.0, 0.0], [-5.741, 1.311, 0.0], [-3.249, 3.006, 0.0], [-5.963, 4.316, 0.0], [0.0, 2.878, 0.823], [-2.492, -1.439, 0.823], [-4.984, 2.878, 0.823], [-4.984, 0.0, 1.417], [-7.476, -4.316, 1.417], [-2.492, 4.316, 1.417], [-4.228, 1.567, 2.24], [-6.72, -0.128, 2.24], [-4.005, -1.439, 2.24], [-6.72, -2.75, 2.24], [-1.736, -0.128, 2.24], [-6.498, 2.878, 2.24], [-1.736, 5.884, 2.24], [-4.228, 4.188, 2.24], [-1.513, 2.878, 2.24], [-2.492, 1.439, 3.064], [-4.984, -2.878, 3.064], [0.0, 5.755, 3.064], [0.0, 2.878, 3.657], [-2.492, -1.439, 3.657], [-4.984, 2.878, 3.657], [-5.74, -1.568, 4.459], [-3.248, 0.13, 4.459], [-5.964, 1.438, 4.459], [-0.756, 7.07, 4.469], [-5.743, 4.444, 4.469], [-0.976, 1.437, 4.469], [-3.244, 2.754, 4.466], [-0.762, 4.446, 4.466], [-3.469, 5.75, 4.466], [-4.984, 0.0, 5.284], [-7.476, -4.316, 5.32], [-2.492, 4.317, 5.313], [-2.484, 1.443, 5.897], [-4.985, -2.885, 5.897], [-0.006, 5.761, 5.896], [-4.219, -1.314, 6.682], [-6.504, -0.002, 6.682], [-4.227, 1.319, 6.682], [-6.724, 3.01, 6.71], [-1.507, 0.004, 6.711], [-6.72, -3.012, 6.711], [-1.729, 3.012, 6.717], [-1.742, 5.629, 6.717], [-4.003, 4.311, 6.717], [-2.495, -1.432, 7.528], [-7.467, -1.438, 7.529], [-4.987, 2.871, 7.528], [-4.983, 0.0, 8.094], [-2.491, 4.317, 8.162], [0.001, 8.634, 8.174], [-3.246, -0.117, 8.89], [-5.953, -1.444, 8.89], [-5.749, 1.563, 8.89], [-5.715, 4.201, 8.952], [-0.779, 1.585, 8.953], [-0.978, 7.167, 8.954], [-0.769, 4.206, 8.994], [-3.256, 5.864, 8.992], [-3.447, 2.881, 8.993], [-4.981, -2.839, 9.833], [-2.525, 1.422, 9.832], [-7.443, 1.418, 9.832], [-0.008, 2.818, 10.332], [-5.032, 2.917, 10.329], [-2.432, 7.218, 10.33], [-6.676, 0.03, 11.127], [-4.109, 1.455, 11.125], [-4.161, -1.478, 11.123], [-6.42, -2.85, 11.128], [-1.794, 0.181, 11.129], [-6.732, 2.668, 11.132], [-1.618, 5.835, 11.379], [-1.611, 2.803, 11.383], [-4.242, 4.318, 11.373], [-4.981, 0.002, 11.749], [-2.501, 4.315, 12.451], [-5.654, 4.991, 12.743], [-0.327, 6.707, 12.741], [-1.484, 1.24, 12.74], [-3.848, 5.661, 14.087], [-0.654, 4.819, 14.091], [-2.972, 2.465, 14.09], [-5.944, 3.05, 14.094], [-7.136, -2.355, 14.095], [-1.857, -0.688, 14.097], [-4.975, 0.0, 14.146], [-7.474, -4.316, 15.597], [-4.266, 3.732, 15.638], [-2.105, 6.15, 15.643], [-1.092, 3.068, 15.64], [-3.176, 0.618, 15.642], [-6.41, 1.251, 15.634], [-5.344, -1.868, 15.637], [-0.346, 6.802, 17.256], [-1.406, 1.215, 17.259], [-3.551, -1.232, 17.257], [-5.708, 4.925, 17.256], [-2.485, 4.315, 17.268], [-4.627, 1.852, 17.255], [-6.759, -0.621, 17.257], [-2.124, 6.162, 18.887], [-3.203, 0.615, 18.891], [-5.336, -1.854, 18.889], [-7.472, -4.319, 18.898], [-4.272, 3.697, 18.888], [-6.402, 1.229, 18.888], [-1.061, 3.074, 18.887], [-1.778, -0.621, 20.353], [-2.844, 2.462, 20.35], [-4.98, -0.006, 20.353], [-7.115, -2.468, 20.353], [-3.909, 5.545, 20.347], [-6.048, 3.076, 20.354], [-0.706, 4.928, 20.349], [-0.352, 6.78, 21.813], [-1.418, 1.23, 21.812], [-3.557, -1.237, 21.808], [-5.692, 4.932, 21.809], [-2.489, 4.314, 21.807], [-4.624, 1.844, 21.811], [-6.762, -0.619, 21.809], [-2.13, 6.162, 23.446], [-3.198, 0.613, 23.444], [-5.334, -1.856, 23.445], [-7.471, -4.322, 23.452], [-4.268, 3.694, 23.446], [-6.403, 1.228, 23.445], [-1.063, 3.078, 23.444], [-0.354, 6.775, 25.075], [-1.427, 1.237, 25.077], [-3.56, -1.235, 25.069], [-5.687, 4.937, 25.075], [-2.49, 4.316, 25.066], [-4.623, 1.847, 25.069], [-6.756, -0.617, 25.068], [-1.783, -0.617, 26.532], [-2.856, 2.479, 26.543], [-4.978, -0.002, 26.554], [-7.108, -2.465, 26.533], [-3.893, 5.553, 26.544], [-6.048, 3.073, 26.532], [-0.711, 4.91, 26.541], [-2.098, 6.172, 28.008], [-3.191, 0.638, 28.0], [-5.317, -1.868, 28.007], [-7.475, -4.322, 27.988], [-4.291, 3.721, 28.0], [-6.425, 1.222, 28.002], [-1.069, 3.049, 28.002]]}}], "notes_on_the_results": {"notes": ["in cell 1 the two interfaces together hold much more O than the semiconductor's formula gives, as the search could add and remove atoms; a real contact with less O to draw on could have another barrier", "at electron barriers under 0.27 eV the Fermi level is inside r²SCAN's own conduction band, whose electrons may hold the barrier up", "a negative interface energy may mean that the two crystals gain by reacting, or may come from where a free chemical potential was put in its range. The barrier is that of the arrangements found, and another search could give a different one", "the search could add or remove atoms at the chemical potentials given, as if from a reservoir, and the interface energy includes what that gained; had the two crystals been their only source, with pure elements left over, the same cells would give 1.59 J/m², or less if those elements reacted in turn"]}, "run_times": ["structure search with the learned potential PET-MAD (233 atoms): 1,255 s on 16 vCPUs (AMD EPYC).", "r²SCAN relaxation in our DFT code (233 atoms): 626 s on 16 vCPUs (Intel Xeon).", "r²SCAN single point in our DFT code (233 atoms): 1,365 s on 60 vCPUs (AMD EPYC)."]}